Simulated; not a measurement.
{"formula": "Mg2Al", "space_group": "C2/m", "property": "Bader charges", "method": {"name": "r²SCAN, with Bader's analysis of the density", "program": "our DFT code", "known_error": "In our tests on over 100 crystals, our DFT code's and VASP's mean charges of an element differed by 0.01 e in the median, and by about 0.3 e at most, in perchlorates, where our DFT code's match a calculation with all the electrons."}, "notes": ["Sites are numbered by element in the order of the structure's list, and are given only where an element's atoms differ by 0.05 e or more.", "A Bader charge is not an oxidation state: in a salt it's usually smaller, and in an alloy it also counts how the atoms share the space.", "Our own script averages the atoms' charges, and gives any maximum of the density on a bond between two like atoms of a non-metal or metalloid to those atoms.", "Electrons between the atoms, as in an electride, count as an atom's unless the density has a maximum there."], "structure": {"cell": {"a": 10.221, "b": 3.076, "c": 8.55, "beta": 115.07}, "sites": [["Mg", "4i", 0.0045, 0, 0.2281], ["Mg", "4i", 0.3346, 0, 0.4079], ["Al", "4i", 0.3214, 0, 0.9193]], "relaxed_in": "r²SCAN", "starting_structure": "a calculated one from the Alexandria database"}, "values": {"mean_charges_e": {"Mg": 0.8, "Al": -1.6}, "charges_of_unlike_sites_e": {"Mg1": 1.11, "Mg2": 0.5}, "mean_basin_volumes_Å3": {"Mg": 13.9, "Al": 33.1}}, "ground_state": {"method": "r²SCAN", "program": "our DFT code", "energy_above_hull_meV_per_atom": 53, "magnetic_order": "none"}, "notes_on_the_results": {"notes": ["The remaining notes are on the crystal's structure and ground state.", "Another structure of this formula, one built by analogy with a form of Mg₂In, in space group P-62m, lies 26 meV per atom below the crystal."]}, "run_times": {"this_property": ["Our DFT code, r²SCAN single point with Bader charges (6 atoms, 800 k-points): 15 s on 4 vCPUs (AMD EPYC)."]}}